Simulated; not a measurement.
{"formula": "Pd6Al2B", "space_group": "Fm-3m", "property": "relaxed structure and formation energy", "method": {"name": "r²SCAN", "program": "dft", "known_error": "On alloys and other crystals with few anions or none in our tests, it missed measured formation enthalpies by 0.05 eV per atom and volumes by 1.5% on average. Its competing phases and elements may have used any of our builds. Put on one zero, their energies agreed within 0.13 meV per atom in nine of ten, but about one magnetic run in fifty ended in another state."}, "notes": ["A learned potential took the relaxation's first steps, and DFT finished it. No distortion of lower symmetry was looked for, except any that an order of spins or orbitals brings, so the crystal may be unstable against one.", "The hull is built from a list of measured and predicted phases of these elements, in the same method. Most of those were relaxed by a learned potential and then loosely by DFT, which in a few left the potential's cell as it was.", "In our tests the cohesive energies of 22 transition metals missed by 0.4 eV per atom on average, and a compound carries its elements' errors in proportion.", "The states at the Fermi level are averaged over about 0.1 eV.", "The formation energy is relative to fcc Pd (ferromagnetic in r²SCAN, unlike the real metal; the moments lower that metal by about 10 meV per Pd atom), fcc Al and α-rhombohedral B.", "Our list of phases has no other structure of this formula, so none was compared."], "values": {"formation_energy_eV_per_atom": -0.577, "energy_above_hull_meV_per_atom": 68, "cohesive_energy_eV_per_atom": 4.8, "band_gap_eV": 0.0, "states_at_fermi_level_per_eV_per_atom": 0.38, "unenhanced_sommerfeld_coefficient_mJ_per_K2_per_mol_of_atoms": 0.89, "density_g_per_cm3": 9.26, "volume_Å3_per_atom": 14.02, "magnetic_order": "none", "dimensions_of_bonding": 3, "is_polar": false, "nearest_neighbours_Å": {"Pd–B": 2.04, "Pd–Al": 2.82}, "neighbours": {"Pd": "1 B at 2.04 Å, 8 Pd (4 at 2.75 and 4 at 2.88 Å) and 4 Al at 2.82 Å", "Al": "12 Pd at 2.82 Å [cuboctahedron]", "B": "6 Pd at 2.04 Å [BPd₆ octahedron]"}, "shortest_distances_of_other_pairs_Å": {"Al–Al": 3.98}, "lowest_mixture_of_other_formulas": [{"formula": "Pd2Al", "space_group": "Pnma", "share_of_atoms": 0.667, "formation_energy_eV_per_atom": -0.828, "structure_is_from": "the Materials Project"}, {"formula": "Pd2B", "space_group": "Pnnm", "share_of_atoms": 0.333, "formation_energy_eV_per_atom": -0.277, "structure_is_from": "the Materials Project"}], "energy_above_that_mixture_meV_per_atom": 68}, "structure": {"cell": {"a": 7.961}, "sites": [["Pd", "24e", 0.2557, 0, 0], ["Al", "8c", 0.25, 0.25, 0.25], ["B", "4a", 0, 0, 0]], "relaxed_in": "r²SCAN", "before_relaxation": {"source": "a calculated one from the Alexandria database", "space_group": "Fm-3m", "cell": {"a": 8.034}, "sites": [["Pd", "24e", 0.2557, 0, 0], ["Al", "8c", 0.25, 0.25, 0.25], ["B", "4a", 0, 0, 0]]}}, "notes_on_the_results": {"notes": ["No lower state came from starting with parallel spins."]}, "run_times": {"relaxation_and_ground_state": ["The learned potential PET-MAD, first guess at the structure, which DFT may not use (9 atoms): 10 s on 4 vCPUs (AMD EPYC).", "r²SCAN single point, 5 runs (9 atoms): from 5 s (7×7×7 k-mesh, light settings) to 8 s (7×7×7 k-mesh, spin-polarised, light settings) on 4 vCPUs (AMD EPYC), summing to 35 s.", "r²SCAN relaxation (9 atoms, 7×7×7 k-mesh, 5 steps): 8 s on 4 vCPUs (AMD EPYC).", "r²SCAN single point with band energies (9 atoms, 7×7×7 k-mesh, bands at 72 k-points): 9 s on 4 vCPUs (AMD EPYC).", "Together these used 4.1 vCPU-minutes."]}}